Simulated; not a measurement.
{"formula": "Ba5Ta4O15", "space_group": "P-3m1", "property": "relaxed structure and ground state", "method": {"name": "PBEsol", "program": "VASP 6.6.1", "in_general": "The crystal is relaxed with density functional theory in VASP, a plane-wave PAW code, using PBEsol, a GGA functional, with spin. DFT starts from a learned potential's guess (PET-MAD or PET-OMat) where that lies near the starting structure, and from the starting structure too where the guess goes far. A few collinear magnetic orders are tried wherever a moment survives, and the relaxation keeps the starting symmetry unless such an order lowers it. All this is at 0 K, for perfectly ordered crystals, without zero-point energy, spin–orbit coupling, a Hubbard U or long-range dispersion forces. VASP gives the energies, forces and stresses, and our own optimiser moves the atoms and the cell, with the stress corrected for the finite cutoff."}, "values": {"volume_Å3_per_atom": 14.11, "density_g_per_cm3": 8.09, "formation_energy_eV_per_atom": -3.119, "band_gap_eV": 3.07, "least_direct_gap_eV": 3.09, "magnetic_order": "none"}, "structure": {"cell": {"a": 5.765, "c": 11.77}, "sites": [["Ba", "1a", 0, 0, 0], ["Ba", "2d", "1/3", "2/3", 0.2127], ["Ba", "2d", "1/3", "2/3", 0.5675], ["Ta", "2c", 0, 0, 0.3142], ["Ta", "2d", "1/3", "2/3", 0.8962], ["O", "3e", 0.5, 0, 0], ["O", "6i", 0.1649, 0.8351, 0.3872], ["O", "6i", 0.1678, 0.8322, 0.8087]], "relaxed_in": "PBEsol", "starting_structure": "a measured one from the Crystallography Open Database", "before_relaxation": {"space_group": "P-3m1", "cell": {"a": 5.789, "c": 11.82}, "sites": [["Ba", "1a", 0, 0, 0], ["Ba", "2d", "1/3", "2/3", 0.2128], ["Ba", "2d", "1/3", "2/3", 0.5696], ["Ta", "2c", 0, 0, 0.3141], ["Ta", "2d", "1/3", "2/3", 0.8971], ["O", "3e", 0.5, 0, 0], ["O", "6i", 0.1641, 0.8359, 0.3841], ["O", "6i", 0.1679, 0.8321, 0.8078]]}}, "measured": ["Measured at 298 K: a = 5.789 Å and c = 11.820 Å (Hojamberdiev et al., Dalton Transactions, 2016; COD 7039792). The relaxed volume is 1.2% smaller. In the measured cell, the relaxed fractional coordinates put every atom within 0.04 Å of its measured place."], "notes_on_the_results": {"notes": ["Relaxed Ba₅Ta₄O₁₅: space group P-3m1, 24 atoms in the primitive cell, 14.11 Å³ per atom, 8.09 g/cm³", "Neighbours: Ba1 and Ba2 have 12 O at 2.65 to 3.01 Å [BaO₁₂ cuboctahedron]. Ba3 has 12 O (3 at 2.71, 6 at 2.93 and 3 at 3.28 Å) [BaO₁₂ anticuboctahedron]. Ta1 has 6 O (3 at 1.86 and 3 at 2.21 Å) [TaO₆ octahedron, uneven bonds, angles 82 to 100°]. Ta2 has 6 O (3 at 1.95 and 3 at 2.06 Å) [TaO₆ octahedron, angles 88 to 95°]. O1 has 2 Ta at 2.06 Å (180° apart) and 4 Ba (2 at 2.88 and 2 at 3.01 Å). O2 has 1 Ta at 1.86 Å and 4 Ba (1 at 2.65, 1 at 2.71 and 2 at 2.93 Å). O3 has 2 Ta at 1.95 and 2.21 Å (171° apart) and 4 Ba (1 at 2.81, 2 at 2.89 and 1 at 3.28 Å). The shortest Ba–Ta distance is 3.54 Å and Ba–Ba 3.69 Å.", "Formation energy: −3.119 eV per atom, from bcc Ba (space group Im-3m), bcc Ta (space group Im-3m) and O₂ molecules.", "Magnetism: no moments survive from a start with parallel spins.", "Band gap (PBEsol): 3.07 eV, indirect, from A to Γ. At their nearest, the two edges' k-points lie 0.27 Å⁻¹ apart. The least direct gap is 3.09 eV, at A."]}, "run_times": {"this_calculation": ["VASP, PBEsol single point, 2 runs (24 atoms): 76 s (36 k-points, spin-polarised, light settings) and 2.0 min (75 k-points) on 32 vCPUs (Intel Xeon).", "The learned potential PET-OMat, finite-difference Hessian to precondition DFT's relaxation (24 atoms): 13 s on 4 vCPUs (Intel Xeon).", "VASP, PBEsol relaxation (24 atoms, 36 k-points, 3 steps): 2.0 min on 32 vCPUs (Intel Xeon).", "VASP, PBEsol single point with band energies (24 atoms, 36 k-points, bands at 56 k-points): 4.1 min on 32 vCPUs (Intel Xeon).", "Together these used 5.0 vCPU-hours."]}}